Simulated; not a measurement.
{"formula": "Sr4TaVO8", "space_group": "Cmmm", "property": "a calculation that gave no result", "of": {"calculation": "the vibrations' shifts with pressure"}, "method": {"name": "the vibrations' shifts with pressure, for the crystal as relaxed in r²SCAN+U (U = 1 eV on V)", "program": "dft"}, "notes": ["The remaining notes are on the crystal's structure and ground state.", "In our tests on oxides, the gap in r²SCAN with a U missed measured ones by 0.5 eV on average, and was about as often too wide as too narrow.", "r²SCAN+U can choose the wrong magnetic order, or give one to a crystal that really has none."], "structure": {"cell": {"a": 5.613, "b": 12.602, "c": 5.574}, "sites": [["Sr", "4i", 0, 0.3561, 0], ["Sr", "4j", 0, 0.1475, 0.5], ["Ta", "2a", 0, 0, 0], ["V", "2c", 0.5, 0, 0.5], ["O", "4i", 0, 0.1603, 0], ["O", "4j", 0, 0.34, 0.5], ["O", "8o", 0.2475, 0, 0.2474]], "relaxed_in": "r²SCAN+U (U = 1 eV on V)", "starting_structure": "a guess, made by putting other elements into another crystal's structure, and relaxing or resizing it with learned potentials"}, "ground_state": {"method": "r²SCAN+U", "program": "dft", "energy_above_hull_meV_per_atom": 0, "magnetic_order": "antiferromagnetic"}, "notes_on_the_results": {"notes": ["The force constants of the relaxed, squeezed and stretched cells couldn't all be had. The electrons, or their response, did not reach self-consistency."]}, "run_times": {"this_calculation": ["r²SCAN+U relaxation in a fixed cell, 7 runs (28 atoms, 120 k-points, spin-polarised): from 76 s (2 steps) to 2.5 min (5 steps) on 16 vCPUs (AMD EPYC), summing to 11 min.", "r²SCAN+U finite-difference Γ-point phonons with their ground state, with its SCF unconverged, 2 runs (28 atoms, 60 k-points, spin-polarised): 50 min to 2.2 h each on 16 vCPUs.", "Together these used 52 vCPU-hours."]}}